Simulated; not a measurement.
{"formula": "ScMn12", "space_group": "I-4m2", "property": "relaxed structure and formation energy", "method": {"name": "r²SCAN", "program": "dft", "known_error": "On magnetic metals in our tests, it missed measured formation enthalpies by 0.08 eV per atom and volumes by 2% on average. Its competing phases and elements may have used any of our builds. Put on one zero, their energies agreed within 0.13 meV per atom in nine of ten, but about one magnetic run in fifty ended in another state."}, "notes": ["A learned potential took the relaxation's first steps, and DFT finished it. No distortion of lower symmetry was looked for, except any that an order of spins or orbitals brings, so the crystal may be unstable against one.", "The hull is built from a list of measured and predicted phases of these elements, in the same method. Most of those were relaxed by a learned potential and then loosely by DFT, which in a few left the potential's cell as it was.", "In our tests the cohesive energies of 22 transition metals missed by 0.4 eV per atom on average, and a compound carries its elements' errors in proportion.", "The states at the Fermi level are averaged over about 0.1 eV.", "A label such as Mn1 counts that element's sites, in the structure's order.", "r²SCAN can give a metal moments that are too large, or that the real one lacks, and can choose the wrong order.", "r²SCAN's large moments on Mn made several metals' volumes over 5% too large in our tests."], "structure": {"cell": {"a": 8.947, "c": 4.991}, "sites": [["Sc", "2a", 0, 0, 0], ["Mn", "8h", 0.2473, 0.7473, 0.25], ["Mn", "8i", 0.2171, 0, 0.5288], ["Mn", "8i", 0.3499, 0, 0.0343]], "relaxed_in": "r²SCAN", "before_relaxation": {"source": "a calculated one from the Open Quantum Materials Database", "space_group": "I4/mmm", "cell": {"a": 8.156, "c": 4.526}, "sites": [["Sc", "2a", 0, 0, 0], ["Mn", "8f", 0.25, 0.25, 0.25], ["Mn", "8i", 0.3631, 0, 0], ["Mn", "8j", 0.2789, 0.5, 0]]}}, "values": {"formation_energy_eV_per_atom": -0.003, "energy_above_hull_meV_per_atom": 33, "cohesive_energy_eV_per_atom": 3.29, "band_gap_eV": 0.0, "states_at_fermi_level_per_eV_per_atom": 0.34, "unenhanced_sommerfeld_coefficient_mJ_per_K2_per_mol_of_atoms": 0.81, "density_g_per_cm3": 5.85, "volume_Å3_per_atom": 15.37, "magnetic_order": "antiferromagnetic", "kind_of_order_is_decided_in_this_method": true, "net_moment_μB_per_formula_unit": 0.0, "dimensions_of_bonding": 3, "is_polar": false, "nearest_neighbours_Å": {"Mn–Mn": 2.49, "Sc–Mn": 3.05}, "neighbours": {"Sc": "20 Mn at 3.05 to 3.40 Å", "Mn1": "10 Mn at 2.49 to 2.77 Å and 2 Sc at 3.40 Å [icosahedron]", "Mn2": "10 Mn at 2.49 to 2.88 Å and 2 Sc at 3.05 and 3.28 Å [distorted icosahedron]", "Mn3": "11 Mn at 2.67 to 2.88 Å and 1 Sc at 3.13 Å"}, "lowest_mixture_of_other_formulas": [{"formula": "Mn", "share_of_atoms": 0.628}, {"formula": "Sc6Mn23", "space_group": "Fm-3m", "share_of_atoms": 0.372, "formation_energy_eV_per_atom": -0.098, "structure_is_by_analogy": true}], "energy_above_that_mixture_meV_per_atom": 33}, "notes_on_the_results": {"notes": ["The crystal's relaxation began in space group I4/mmm with 13 atoms in the primitive cell, and didn't keep that symmetry.", "The formation energy is relative to hcp Sc (ferromagnetic in r²SCAN, unlike the real metal; the moments lower that metal by about 40 meV per Sc atom) and antiferromagnetic δ-Mn (lower in r²SCAN than its usual form).", "No other structure of this formula was found to lie lower."]}, "run_times": {"relaxation_and_ground_state": ["The learned potential PET-OMat, first guess at the structure, which DFT may not use (13 atoms): 12 s on 4 vCPUs (AMD EPYC).", "r²SCAN single point, 3 runs (13 atoms, spin-polarised): from 60 s (256 k-points, light settings) to 5.2 min (81 k-points) on 4 vCPUs (AMD EPYC), summing to 7.2 min.", "r²SCAN single point (13 atoms, 320 k-points, spin-polarised, light settings): 2.8 min on 16 vCPUs (AMD EPYC).", "r²SCAN relaxation, 15 runs (spin-polarised): from 11 s (13 atoms, 256 k-points, 2 steps) to 91 s (26 atoms, 128 k-points, 9 steps) on 16 vCPUs (AMD EPYC), summing to 10 min.", "r²SCAN single point, 14 runs (13 atoms, light settings): from 10 s (256 k-points) to 44 s (320 k-points, spin-polarised) on 4 vCPUs (AMD EPYC), summing to 5.8 min.", "r²SCAN single point, 60 runs (spin-polarised): from 11 s to 96 s (both of those: 13 atoms, 256 k-points, light settings) on 16 vCPUs, summing to 26 min.", "r²SCAN single point, with its SCF unconverged (13 atoms, 320 k-points, spin-polarised, light settings): 4.7 min on 4 vCPUs (AMD EPYC).", "r²SCAN single point with band energies (26 atoms, 250 k-points, bands at 77 k-points, spin-polarised): 90 s on 16 vCPUs (AMD EPYC).", "Together these used 12 vCPU-hours."]}}